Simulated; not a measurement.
{"property": "how strain changes a hop's barrier", "host": "fluorite-type CaF2", "formula": "CaF2", "defect": "an interstitial K", "symbol": "K_i", "method": "Plane-wave PAW DFT, in a supercell of 120 sites with one k-point away from Γ, Gaussian smearing of 0.01 eV and no symmetry, at 0 K and without vibrations, dispersion or spin–orbit coupling. The starts are the lowest form and the highest saddle of the lowest path for long-range travel that a search with elastic bands had found in r²SCAN, without strain and with an older build. r²SCAN relaxed the atoms to 0.005 eV/Å without strain, and to 0.01 at each strain of the series. The saddle, to twice those forces, came from a minimum-mode search that tested its curvature and order once but not its ends, and was mostly followed by relaxations across that mode and our own Newton steps along it. HSE06 and PBEsol each moved the atoms again, without strain. Each method has its own lattice and elastic constants, and its cutoff's middle is 570 eV in r²SCAN, 510 eV in HSE06 and 510 eV in PBEsol. Each relaxed cell was searched for lower electronic states. A strained one starts from the unstrained structure and magnetic order, so another form may come lower under strain. Dipoles come from the stress less the perfect supercell's, averaged over the defect's own symmetry. Charged formation energies have Kumagai and Oba's correction, with r²SCAN's static permittivity and its slope in the strain. Their dipoles take the band edge's own slope, in place of the program's estimated offset. A barrier is a plain difference of energies.", "known_error": "This kind missed its check against measurements. The main methods missed five measured migration volumes, all small, by 93% of their mean size on average. Only one was in a host with a gap, germanium, where r²SCAN has the right sign but over twice the size. No saddle's anisotropy was checked. A migration volume can depend on the supercell's size, mostly in oxides and Ge. In r²SCAN a larger supercell changed 13 of 77 migration volumes by over 10% and 0.5 Å³, with a median of 19% among those. Ten of them were among the 32 in oxides, and two among the five in Ge.", "definitions": "Strain and stress are positive in tension. The conventional cell's a lies along x and its b in the plane of x and y, and tensors are listed as xx, yy, zz, yz, xz and xy. The elastic dipole is minus the formation energy's slope in the strain, with the atoms' chemical potentials fixed. The relaxation volume is that energy's slope in the pressure, where 1 Å³ is 6.24 meV/GPa. It's the crystal's change of volume at a fixed number of sites. An atom's listed neighbours are only its nearest, and may leave out bonds that are over about a tenth longer. A charged defect's values depend on where its electrons go, and have the Fermi level tied to the valence band's top unless they name the conduction band. Where a strain splits either edge, dipoles and slopes take its mean. The barrier is the saddle's energy over the lowest form's, which needn't lie beside it, and leaves out the defect's formation. The migration dipole is the saddle's less the mean over the lowest form's orientations, and a positive migration volume means that pressure raises the barrier. Under biaxial strain the crystal is a film on the named plane with a free face, and under uniaxial stress a bar along the named direction with free sides, both by linear elasticity. Slopes are for the printed orientation under each equivalent plane or direction. The series takes at each sign the one that lowers the energy most, as if the defect could turn, and does so for the form and the saddle separately, so it gives the easiest copy of this hop, which needn't be enough for long-range travel. The barrier's slopes hold only while a strain splits the lowest form's orientations by less than kT.", "notes": ["This charge needn't be the stable one at a given Fermi level.", "At a biaxial strain of +2% in r²SCAN, the saddle may have changed its form, as an atom moved 0.31 Å."], "host_crystal": {"space_group": "Fm-3m", "a_b_c_Å": {"r²SCAN": [5.438, 5.438, 5.438], "HSE06": [5.468, 5.468, 5.468], "PBEsol": [5.42, 5.42, 5.42]}, "volume_per_atom_Å3": {"r²SCAN": 13.4, "HSE06": 13.62, "PBEsol": 13.27}, "bulk_modulus_GPa": {"r²SCAN": 89, "HSE06": 83, "PBEsol": 86}, "elastic_constants_in_r²SCAN_GPa": {"C11": 172, "C12": 48, "C44": 35}, "band_gap_eV": {"r²SCAN": 8.03, "HSE06": 9.34, "PBEsol": 7.24}, "gap_under_pressure_meV_per_GPa": {"r²SCAN": 67.1, "HSE06": 76.0, "PBEsol": 67.5}}, "lowest_form": {"charge": 1, "net_spin_μB": 0, "structure_in_r²SCAN": {"point_group_within_0.1_Å": "m-3m", "in_words": "One K lies between the sites, with 8 F at 2.41 Å and 6 Ca at 2.92 Å.", "nearest_atoms_Å": ["K 0.00 0.00 0.00", "F 1.39 -1.39 1.39", "F 1.39 1.39 1.39", "F -1.39 -1.39 -1.39", "F -1.39 1.39 -1.39", "F -1.39 -1.39 1.39", "F 1.39 -1.39 -1.39", "F -1.39 1.39 1.39", "F 1.39 1.39 -1.39", "Ca 2.92 0.00 0.00", "Ca -2.92 0.00 0.00", "Ca 0.00 2.92 0.00", "Ca 0.00 0.00 -2.92", "Ca 0.00 0.00 2.92", "Ca 0.00 -2.92 0.00"]}, "Bader_charges_and_volumes_in_r²SCAN": "K +0.81 e and 12.5 Å³; the perfect host's Ca +1.69 e and 11.3 Å³; the perfect host's F -0.85 e and 14.4 Å³", "elastic_dipole_eV": {"r²SCAN": [11.5, 11.5, 11.5, 0.0, 0.0, 0.0], "HSE06": [11.2, 11.2, 11.2, 0.0, 0.0, 0.0], "PBEsol": [11.2, 11.2, 11.2, 0.0, 0.0, 0.0]}, "relaxation_volume_Å3": {"r²SCAN": 20.6, "HSE06": 21.5, "PBEsol": 20.7}, "relaxation_volume_with_the_Fermi_level_at_the_conduction_band_Å3": {"r²SCAN": 31.4, "HSE06": 33.7, "PBEsol": 31.5}}, "saddle": {"charge": 1, "net_spin_μB": 0, "structure_in_r²SCAN": {"point_group_within_0.1_Å": "1", "in_words": "One K lies between the sites, with 3 F at 2.32 to 2.35 Å, 1 F at 2.57 Å, 3 Ca at 2.71 to 2.89 Å and 1 F at 2.83 Å. One F lies between the sites, with 1 Ca at 2.23 Å, 8 F at 2.47 to 2.58 Å and 2 Ca at 2.50 to 2.62 Å. A site of F, which in the perfect crystal has 4 neighbours at a mean 2.35 Å, is empty, with 1 Ca at 2.52 Å and 3 Ca at 2.75 to 2.96 Å from its middle. The host's other largest moves are Ca by 0.68 Å, Ca by 0.56 Å, F by 0.52 Å and F by 0.50 Å.", "nearest_atoms_Å": ["K -0.85 0.92 -0.13", "F 1.07 -2.47 -0.63", "F -0.28 3.76 0.71", "Ca 1.59 -0.31 -0.65", "F -0.44 1.95 -2.17", "F -0.09 -0.92 1.05", "F -2.85 1.62 0.88", "F -0.29 -3.95 -2.06", "F -0.23 -0.80 -1.94", "Ca -1.42 -2.56 -0.61", "F -0.29 -3.95 0.86", "Ca 1.25 2.99 2.23", "F 2.78 -1.31 -2.15", "F 2.57 -3.99 0.80", "F 2.59 -4.01 -2.04", "F 2.78 -1.27 0.90", "Ca 1.15 -2.57 -3.24", "Ca -1.81 3.35 -0.86", "Ca -1.74 0.01 2.47", "F -2.97 1.64 -1.86"]}, "Bader_charges_and_volumes_in_r²SCAN": "K +0.84 e and 15.7 Å³; F -0.84 e and 11.2 Å³", "elastic_dipole_eV": {"r²SCAN": [14.5, 15.7, 16.2, -3.9, -0.9, -4.5], "HSE06": [15.0, 16.4, 16.5, -4.0, -1.0, -4.3], "PBEsol": [14.7, 15.7, 16.1, -3.9, -0.9, -4.2]}, "relaxation_volume_Å3": {"r²SCAN": 27.7, "HSE06": 30.7, "PBEsol": 28.7}, "relaxation_volume_with_the_Fermi_level_at_the_conduction_band_Å3": {"r²SCAN": 38.5, "HSE06": 42.9, "PBEsol": 39.5}}, "hop": {"largest_moves_between_its_ends": "K by (1.5, 1.4, 1.3) Å, F by (-0.1, -2.4, 0.0) Å and F by (1.2, -1.3, -1.3) Å", "barrier_eV": {"r²SCAN": 2.25, "HSE06": 2.18, "PBEsol": 2.11}, "migration_dipole_eV": {"r²SCAN": [3.0, 4.2, 4.7, -3.9, -0.9, -4.5], "HSE06": [3.8, 5.2, 5.3, -4.0, -1.0, -4.3], "PBEsol": [3.5, 4.5, 5.0, -3.9, -0.9, -4.2]}, "migration_volume_Å3": {"r²SCAN": 7.1, "HSE06": 9.2, "PBEsol": 8.0}, "slopes_of_the_barrier": {"meV_per_%_of_biaxial_strain": {"(0 0 1)": {"r²SCAN": -46, "HSE06": -63, "PBEsol": -52}, "(0 1 0)": {"r²SCAN": -53, "HSE06": -64, "PBEsol": -59}, "(1 0 0)": {"r²SCAN": -73, "HSE06": -86, "PBEsol": -75}}, "meV_per_%_of_strain_under_uniaxial_stress": {"[1 1 0]": {"r²SCAN": 54, "HSE06": 48, "PBEsol": 49}, "[1 -1 0], [0 1 -1]": {"r²SCAN": -78, "HSE06": -81, "PBEsol": -76}, "[1 0 -1]": {"r²SCAN": -27, "HSE06": -32, "PBEsol": -29}, "[0 1 1]": {"r²SCAN": 39, "HSE06": 38, "PBEsol": 39}, "[1 0 1]": {"r²SCAN": -1, "HSE06": -1, "PBEsol": -2}}}, "classical_rates_with_an_assumed_prefactor_of_1e13_per_s": {"at_400_°C": {"log10_of_hops_per_s": {"r²SCAN": -3.8, "HSE06": -3.3, "PBEsol": -2.8}, "factor_at_1_GPa_of_pressure": {"r²SCAN": 0.46, "HSE06": 0.37, "PBEsol": 0.42}, "range_of_the_methods_in_decades": 1.0}}}, "agreement_of_the_methods": "Each of the defect's volumes and slopes has 3 methods. Of the 12 that aren't close to zero, they agree on every sign, and their range is a median 10% of the largest size.", "series_in_r²SCAN": {"hydrostatic_pressure": {"volume_change_%": [-1.5, 0.0, 1.5], "pressure_GPa": [1.39, 0.0, -1.29], "lowest_form": {"mean_distance_from_K_to_its_8_nearest_F_Å": [2.399, 2.41, 2.421]}, "saddle": {"mean_distance_from_K_to_its_4_nearest_F_Å": [2.378, 2.388, 2.405]}, "barrier_eV": [2.308, 2.25, 2.188]}, "biaxial_strain_on_(0 0 1)_unless_another_is_named": {"strain_%": [-2.0, -1.0, 0.0, 1.0, 2.0], "stress_GPa": [-4.1, -1.99, 0.0, 1.87, 3.64], "volume_change_per_unit_strain": 1.44, "lowest_form": {"mean_distance_from_K_to_its_8_nearest_F_Å": [2.388, 2.399, 2.41, 2.421, 2.432]}, "saddle": {"plane": ["(0 0 1)", "(0 0 1)", null, "(1 0 0)", "(1 0 0)"], "mean_distance_from_K_to_its_4_nearest_F_Å": [2.378, 2.383, 2.388, 2.401, 2.432]}, "barrier_eV": [2.297, 2.285, 2.25, 2.167, 2.057]}, "uniaxial_stress_along_[1 1 0]_unless_another_is_named": {"strain_%": [-1.0, 0.0, 1.0], "stress_GPa": [-1.04, 0.0, 1.02], "volume_change_per_unit_strain": 0.38, "lowest_form": {"mean_distance_from_K_to_its_8_nearest_F_Å": [2.407, 2.41, 2.413]}, "saddle": {"direction": ["[1 1 0]", null, "[1 -1 0]"], "mean_distance_from_K_to_its_4_nearest_F_Å": [2.389, 2.388, 2.392]}, "barrier_eV": [2.195, 2.25, 2.171]}}, "run_times": ["r²SCAN relaxation and search for lower states of the perfect supercell, in the DFT code (120 atoms): 142 s on 8 vCPUs (AMD EPYC).", "r²SCAN relaxation and search for lower states, in the DFT code (121 atoms): 150 s on 8 vCPUs (AMD EPYC 9755).", "r²SCAN relaxations and searches for lower states under strain of the perfect supercell, in the DFT code, 5 runs (120 atoms): 189 to 354 s each on 8 vCPUs (AMD EPYC).", "r²SCAN relaxations and searches for lower states under strain, in the DFT code (121 atoms): 1,258 s on 8 vCPUs (AMD EPYC 9755).", "r²SCAN saddle search and search for lower states, in the DFT code (121 atoms): 535 s on 8 vCPUs (AMD EPYC 9755).", "r²SCAN saddle searches and searches for lower states under strain, in the DFT code (121 atoms): 2,095 s on 8 vCPUs (AMD EPYC 9755).", "HSE06 relaxation and search for lower states of the perfect supercell, in the DFT code (120 atoms): 22 s on one H200.", "HSE06 relaxation and search for lower states, in the DFT code (121 atoms): 25 s on one H100.", "HSE06 saddle search and search for lower states, in the DFT code (121 atoms): 54 s on one H100.", "PBEsol relaxation and search for lower states of the perfect supercell, in the DFT code (120 atoms): 75 s on 8 vCPUs (AMD EPYC).", "PBEsol relaxation and search for lower states, in the DFT code (121 atoms): 120 s on 8 vCPUs (AMD EPYC 9755).", "PBEsol saddle search and search for lower states, in the DFT code (121 atoms): 400 s on 8 vCPUs (AMD EPYC 9755)."]}